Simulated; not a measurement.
{"title": "PH₃(g) + Cl* → PH₂* + HCl(g), at a surface Ga atom on GaP(110)", "sort": "exchange with a surface group", "process": "epitaxy on GaP from the vapour, or its doping, pretreatment or contamination", "equation": "PH₃(g) + Cl* → PH₂* + HCl(g)", "surface": "GaP(110): unreconstructed, and the face of cleavage rather than the usual one of growth. It is clean but for the reacting site. The site is two bonded surface atoms (Ga and P), of which the first bears Cl and the second H. The step takes place at the first of those two atoms. In the equation, * marks a group on the surface.", "molecules": ["phosphine"], "series": [{"series": "exchange with a surface group, as the reaction changes (crystal: GaP; face: (110); cover of the other sites: none; other atom's group: H; at a surface Ga atom)", "what_changes": "the reaction", "here": "PH₃(g) + Cl* → PH₂* + HCl(g)"}, {"series": "exchange with a surface group, as the crystal changes (reaction: PH₃(g) + Cl* → PH₂* + HCl(g); face: (110); cover of the other sites: none; other atom's group: H)", "what_changes": "the crystal", "here": "GaP, at a surface Ga atom"}, {"series": "exchange with a surface group, as the face changes (reaction: PH₃(g) + Cl* → PH₂* + HCl(g); crystal: GaP; cover of the other sites: none; other atom's group: H; at a surface Ga atom)", "what_changes": "the face", "here": "(110)"}], "method": {"slab": "The slab has 5 atomic layers, and was built at the bulk's r²SCAN+rVV10 lattice constants. Its lowest layer is held, as is the underside's ending of H. The top's reconstruction and cover were chosen, and weren't tested against others. For this record DFT relaxed all but the 24 held atoms of the slab's 74 (Ga₃₀P₃₀H₁₃Cl), in a periodic cell of 11.53 by 10.87 Å at 90° (1.25 nm²) that is 25 Å high. Any DFT that went into making the slab beforehand, as for its lattice constants, was done in our DFT code, another plane-wave PAW code.", "dft": "Plane-wave PAW DFT in VASP 6.6.1, with a cutoff of 500 eV, a 2×2 mesh of k-points shifted from Γ by 0.5 and 0.5 of a step, Gaussian smearing of 0.02 eV and a dipole correction. Each gas is one molecule in a box, at the same cutoff. The PAW datasets are VASP's Cl_h, Ga_d, H_GW and P_h, whose projectors are applied in real space on slabs. Structures were converged on r²SCAN+rVV10's own forces, to 0.03 eV/Å unless a doubt says otherwise, by our optimiser, in which a learned potential only chooses the next point. Each energy is then a single point from a fresh start, with its total moment held at a whole number. Where a closed shell on a slab had orbitals that polarise easily, or a narrow gap, a start with opposed moments was tried too, and a triplet if that won, if the gap was narrow or, in r²SCAN+rVV10, if one atom had filled and empty levels close together. A molecule with a small gap was tried at other total moments. Other methods began from r²SCAN+rVV10's moments, and on a slab kept an open shell's total. The lowest state is given, and that search can miss a lower one. The values in HSE06-D3(BJ), rev-vdW-DF2 and RPBE are such single points on r²SCAN+rVV10's structures, and not those methods' own minima or saddles. RPBE has no dispersion term, so can put a state that dispersion binds, as it does a large adsorbed molecule, far too high. Short launches in RPBE start each run, seed its spins, and print the charges of r²SCAN+rVV10's orbitals, which they then hold still. Their energies and forces, of which VASP can warn, aren't used.", "search": "Paths were searched with the potential PET-MAD (PET-MAD-S 1.6, learned from r²SCAN without spin), with D3(BJ) added. From 1 choice of reacting atoms it relaxed 98 poses with the bonds half made, tried to climb from 4 of them to saddles, and drove the bonds from 10 other starts, and found 11 paths, repeats included. 2 of the lowest paths were then tried in DFT. The record gives one that runs downhill from the gas if there is one, and otherwise the lowest, preferring those without side reactions. Each saddle has a negative curvature in DFT, and was followed down on both sides. A lower path, or another reaction altogether, may exist. Any barrier between the gas and the path's start wasn't searched for in DFT.", "zero_point_terms": "They are harmonic, from the vibrations of 10 atoms at and around the reacting bonds, with all the others held. Each is for r²SCAN+rVV10's own states, and needn't suit a method whose value is between others. DFT's are from central differences of 0.03 Å, which soften the turning of an X–H, so that a free H₂'s or HF's reads up to about 200i cm⁻¹. "}, "known_errors": ["This sort of step hasn't been checked against measurements. Where 17 of our saddles' energies from the gas were set against experiments, mostly for small molecules on silicon and metals, r²SCAN+rVV10 was off by 0.38 eV on average (70% of their mean size), and too low in 16. On the same structures the error was 0.30 eV (55%) in rev-vdW-DF2, 0.28 eV (51%) in RPBE. These checks, and any counts of repeated searches, are from calculations in our DFT code, another code. On our DFT code's structures for 81 cases, VASP's barriers and energies differed from that code's by a mean 0.016 eV in r²SCAN+rVV10 (1.4% of their mean size), by 0.009 eV or less in HSE06-D3(BJ) and RPBE (under 1%), and by 0.031 eV in rev-vdW-DF2 (3%). In the 38 quickest of 64 cases that were repeated whole, r²SCAN+rVV10's values differed by a median 0.013 eV (1%). But three of those searches ended with another path or site, and had values up to fourfold, or 1.5 eV, apart.", "In 94 random steps of this kind, a second search with two to four times the tries found a path more than 0.1 eV lower, or one with no barrier, in 6, where barriers averaged 1.0 eV. Six slower ones hadn't ended, and neither search can find a mechanism that wasn't among its routes.", "In our DFT code, a finer k-mesh moved barriers and reaction energies by under 0.01 eV on average (under 1%), and by 0.17 eV at most.", "Energies are electronic ones, extrapolated to no smearing, with no zero-point, thermal or entropy terms and no spin–orbit coupling. They hold for this slab and coverage, and the slab's size wasn't varied for this case."], "doubts": ["Some of these results are doubtful; see the notes after them."], "reacting_bonds": {"site_and_mechanism": "the molecule's H atom bonds to the surface group's Cl atom, and the rest of the molecule stays on the surface", "bonds_to_form": ["H76–Cl74"], "bonds_to_break": ["P75–H76"], "pairs_that_the_search_drew_together": ["P75–Ga5"], "bonds_free_to_break_or_stay": ["Ga5–Cl74"]}, "outcome": "One saddle was found on the path. The path's largest rise is from the adsorbed complex to the products apart.", "values": [{"quantity": "barrier", "definition": "The energy of the saddle less that of the adsorbed complex. The path itself starts 0.29 eV above the latter, and no barrier between those two was calculated.", "eV": {"r²SCAN+rVV10": 1.74, "HSE06-D3(BJ)": 1.76, "rev-vdW-DF2": 1.58, "RPBE": 1.43}, "agreement": "The slab's 3 methods with dispersion span 0.18 eV, or 10% of r²SCAN+rVV10's value.", "zero_point_term_to_add_eV": {"r²SCAN+rVV10": -0.06}}, {"quantity": "saddle's energy from the gas", "definition": "The energy of the saddle less that of the reactants apart. It's negative where the saddle lies below the gas's level.", "eV": {"r²SCAN+rVV10": 0.58, "HSE06-D3(BJ)": 0.47, "rev-vdW-DF2": 0.57, "RPBE": 1.0}, "agreement": "The slab's 3 methods with dispersion agree on the sign, and span 0.11 eV, or 19% of r²SCAN+rVV10's value. RPBE, without dispersion, has the same sign as r²SCAN+rVV10.", "zero_point_term_to_add_eV": {"r²SCAN+rVV10": 0.03}}, {"quantity": "reverse barrier", "definition": "The energy of the saddle less that of the path's end.", "eV": {"r²SCAN+rVV10": 0.04, "HSE06-D3(BJ)": 0.04, "rev-vdW-DF2": 0.03, "RPBE": 0.0}, "agreement": "The slab's 3 methods with dispersion span 0.01 eV.", "zero_point_term_to_add_eV": {"r²SCAN+rVV10": 0.01}}, {"quantity": "largest rise", "definition": "Each method's own largest rise from one state to a later one, between the reactants and the products, among the states that it calculated. In r²SCAN+rVV10 it's from the adsorbed complex to the products apart.", "eV": {"r²SCAN+rVV10": 2.15, "HSE06-D3(BJ)": 2.19, "rev-vdW-DF2": 1.93, "RPBE": 1.43}, "agreement": "The slab's 3 methods with dispersion span 0.26 eV, or 12% of r²SCAN+rVV10's value.", "zero_point_term_to_add_eV": {"r²SCAN+rVV10": -0.11}}, {"quantity": "adsorption energy", "definition": "The energy of the adsorbed complex less that of the reactants apart. It's negative where the gas binds, before it reacts. Only places near the reacting sites were searched.", "eV": {"r²SCAN+rVV10": -1.16, "HSE06-D3(BJ)": -1.29, "rev-vdW-DF2": -1.01, "RPBE": -0.42}, "agreement": "The slab's 3 methods with dispersion agree on the sign, and span 0.28 eV, or 24% of r²SCAN+rVV10's value. RPBE, without dispersion, has the same sign as r²SCAN+rVV10.", "zero_point_term_to_add_eV": {"r²SCAN+rVV10": 0.09}}, {"quantity": "reaction energy", "definition": "The energy of the products apart less that of the reactants apart. It's negative where the step releases energy. The surface after was relaxed from this path's end, and may not be in its lowest form.", "eV": {"r²SCAN+rVV10": 0.99, "HSE06-D3(BJ)": 0.9, "rev-vdW-DF2": 0.92, "RPBE": 0.98}, "agreement": "The slab's 3 methods with dispersion agree on the sign, and span 0.09 eV, or 9% of r²SCAN+rVV10's value. RPBE, without dispersion, has the same sign as r²SCAN+rVV10.", "zero_point_term_to_add_eV": {"r²SCAN+rVV10": -0.03}}, {"quantity": "reaction energy to the lowest product found", "definition": "The same equation's energy, to the lowest product of a separate search over sites and conformers, which a learned potential proposed and DFT relaxed. No path to that product was calculated. This case's series take this value. In it Ga4 is bonded to P75, P1, P16 and P2; Ga5 is bonded to P3, P17 and P2; P75 is bonded to H77, H78 and Ga4.", "eV": {"r²SCAN+rVV10": 0.71, "HSE06-D3(BJ)": 0.61, "rev-vdW-DF2": 0.66, "RPBE": 0.7}, "agreement": "The slab's 3 methods with dispersion agree on the sign, and span 0.10 eV, or 14% of r²SCAN+rVV10's value. RPBE, without dispersion, has the same sign as r²SCAN+rVV10."}, {"quantity": "reaction energy before anything leaves", "definition": "The energy of the path's end less that of the reactants apart.", "eV": {"r²SCAN+rVV10": 0.55, "HSE06-D3(BJ)": 0.42, "rev-vdW-DF2": 0.54, "RPBE": 1.0}, "agreement": "The slab's 3 methods with dispersion agree on the sign, and span 0.13 eV, or 24% of r²SCAN+rVV10's value. RPBE, without dispersion, has the same sign as r²SCAN+rVV10.", "zero_point_term_to_add_eV": {"r²SCAN+rVV10": 0.02}}, {"quantity": "desorption energy of what leaves", "definition": "The energy of the products apart less that of the path's end. It includes the surface's relaxation afterwards, and no barrier to it was searched for.", "eV": {"r²SCAN+rVV10": 0.44, "HSE06-D3(BJ)": 0.48, "rev-vdW-DF2": 0.38, "RPBE": -0.02}, "agreement": "The slab's 3 methods with dispersion agree on the sign, and span 0.10 eV, or 23% of r²SCAN+rVV10's value.", "zero_point_term_to_add_eV": {"r²SCAN+rVV10": -0.05}}], "rate_constants": {"about": "log₁₀ of rates in s⁻¹ over one saddle at one site, by harmonic transition-state theory. Each takes its method's energies, and r²SCAN+rVV10's quantum vibrations of the atoms that the zero-point terms cover, with those under 50 cm⁻¹ raised to that. The spread is that of the methods with dispersion. It isn't the whole error, since tunnelling, other paths, anharmonic motion and the other atoms' entropy are left out. None is given where a barrier is too low for the theory, or from a molecule that the method binds by under 3kT. They haven't been checked against measurements, and aren't rates of growth or etching.", "tables": [{"of": "From the gas over the saddle. It's for a free site and an ideal gas at 1 Torr, and holds while adsorbed molecules mostly desorb again. None is given where they would mostly fill the site. The products lie above this saddle, so the whole step can be far slower.", "rates": [{"celsius": 400, "log10_per_second": {"r²SCAN+rVV10": -2.3, "HSE06-D3(BJ)": -1.4, "rev-vdW-DF2": -2.2, "RPBE": -5.4}, "spread_in_decades": 0.9}, {"celsius": 550, "log10_per_second": {"r²SCAN+rVV10": -1.3, "HSE06-D3(BJ)": -0.6, "rev-vdW-DF2": -1.2, "RPBE": -3.9}, "spread_in_decades": 0.7}, {"celsius": 700, "log10_per_second": {"r²SCAN+rVV10": -0.7, "HSE06-D3(BJ)": -0.1, "rev-vdW-DF2": -0.6, "RPBE": -2.8}, "spread_in_decades": 0.6}]}, {"of": "From the adsorbed complex over the saddle. The molecule can desorb instead, so this doesn't rank gases by how readily they react. The products lie above this saddle, so the whole step can be far slower.", "rates": [{"celsius": 400, "log10_per_second": {"r²SCAN+rVV10": 0.3, "HSE06-D3(BJ)": 0.2, "rev-vdW-DF2": 1.6, "RPBE": 2.7}, "spread_in_decades": 1.4}, {"celsius": 550, "log10_per_second": {"r²SCAN+rVV10": 2.7, "HSE06-D3(BJ)": 2.6, "rev-vdW-DF2": 3.7, "RPBE": 4.6}, "spread_in_decades": 1.1}, {"celsius": 700, "log10_per_second": {"r²SCAN+rVV10": 4.3, "HSE06-D3(BJ)": 4.2, "rev-vdW-DF2": 5.2, "RPBE": 6.0}, "spread_in_decades": 1.0}]}, {"of": "Backwards from the path's end over the saddle. The molecule can desorb instead, so this doesn't rank gases by how readily they react.", "rates": [{"celsius": 400, "log10_per_second": {"r²SCAN+rVV10": 11.5, "HSE06-D3(BJ)": 11.4, "rev-vdW-DF2": 11.5, "RPBE": null}, "spread_in_decades": 0.1}, {"celsius": 550, "log10_per_second": {"r²SCAN+rVV10": 11.5, "HSE06-D3(BJ)": 11.5, "rev-vdW-DF2": 11.6, "RPBE": null}, "spread_in_decades": 0.1}, {"celsius": 700, "log10_per_second": {"r²SCAN+rVV10": 11.5, "HSE06-D3(BJ)": 11.5, "rev-vdW-DF2": 11.6, "RPBE": null}, "spread_in_decades": 0.1}]}]}, "notes": ["Where two minima follow each other on the path, the saddle between them wasn't located. They can differ in conformation or in bonding.", "HSE06-D3(BJ)'s exact exchange is on VASP's coarser grid (PRECFOCK = Fast). "], "states": {"about": "All of these are r²SCAN+rVV10's, unless a key names another method. An atom's number is its place in the cell, and a bonded neighbour is any atom within about 1.3 times the sum of the covalent radii, which at a saddle can be a mere contact. Energies count from the surface before the step, with any arriving gas far away. An imaginary wavenumber is from DFT's curvature along a direction that the optimiser's model gave, so its size is roughly a lower limit. Stiff vibrations are the harmonic ones above 1300 cm⁻¹, of the atoms around the reacting bonds alone. A slab's gap and edges are those of the whole thin slab at its k-points, surface states and underside included, so they aren't the material's own. Those points omit Γ, so they can overstate even the slab's gap, and serve only to compare states. Where a molecule has no bound empty level, its LUMO is a state of its box. The dipole is the whole cell's, and is positive where its positive end is on top. Bader's charges are from VASP's smooth valence density, in basins that critic2 found, and in tests lay up to 0.23 e from those of our DFT code (about 6% of Si's, and 10% of H's). ", "in_order": [{"state": "the surface before the step", "is": "a minimum", "lengths_Å": {"Ga5–Cl74": 2.18}, "stiff_vibrations_per_cm": [2403], "bonded_neighbours_Å": {"Ga5": "Cl74 2.18, P3 2.33, P17 2.36, P2 2.42", "Cl74": "Ga5 2.18"}, "bader_charges_e": {"Ga5": 1.06, "Cl74": -0.61}, "gap_eV": {"r²SCAN+rVV10": 1.91, "HSE06-D3(BJ)": 2.39}, "band_edges_from_the_vacuum_eV": {"r²SCAN+rVV10": {"highest_filled": -6.01, "lowest_empty": -4.1}, "HSE06-D3(BJ)": {"highest_filled": -6.27, "lowest_empty": -3.87}}, "dipole_e_Å": -0.41}, {"state": "the arriving gas", "is": "a molecule of PH₃", "lengths_Å": {"P75–H76": 1.42}, "stiff_vibrations_per_cm": [2391, 2400, 2401], "bonded_neighbours_Å": {"P75": "H76 1.42, H78 1.42, H77 1.42", "H76": "P75 1.42"}, "bader_charges_e": {"P75": 1.35, "H76": -0.45}, "homo_lumo_gap_eV": {"r²SCAN+rVV10": 6.75, "HSE06-D3(BJ)": 6.92}}, {"state": "the adsorbed complex", "is": "a minimum off the path, the lowest that was found with the gas whole, which may lie at another site", "energy_eV": -1.16, "lengths_Å": {"P75–H76": 1.41, "P75–Ga4": 2.45, "H76–P8": 2.69}, "stiff_vibrations_per_cm": [2393, 2408, 2466, 2478], "bonded_neighbours_Å": {"Ga4": "P1 2.32, P16 2.33, P2 2.37, P75 2.45", "P8": "Ga10 2.30, Ga11 2.31, Ga20 2.38", "P75": "H78 1.41, H77 1.41, H76 1.41, Ga4 2.45", "H76": "P75 1.41"}, "bader_charges_e": {"Ga4": 0.85, "P8": -0.78, "P75": 1.42, "H76": -0.38, "sum over the atoms from the gas": 0.2}, "gap_eV": {"r²SCAN+rVV10": 1.99, "HSE06-D3(BJ)": 2.47}, "dipole_e_Å": 0.06, "other_bonds_since_the_reactants": "Ga4–P75 formed"}, {"state": "the path's start", "is": "a minimum", "energy_eV": -0.87, "lengths_Å": {"H76–Cl74": 5.42, "P75–H76": 1.4, "P75–Ga5": 4.75, "Ga5–Cl74": 2.19}, "other_bonds_since_the_reactants": "Ga11–P75 formed"}, {"state": "intermediate 1", "is": "a minimum", "energy_eV": -0.87, "lengths_Å": {"H76–Cl74": 4.2, "P75–H76": 1.41, "P75–Ga5": 4.74, "Ga5–Cl74": 2.19}, "other_bonds_since_the_reactants": "Ga11–P75 formed"}, {"state": "the saddle", "is": "a saddle", "energy_eV": 0.58, "lengths_Å": {"H76–Cl74": 1.3, "P75–H76": 3.03, "P75–Ga5": 4.35, "Ga5–Cl74": 2.79}, "angles_deg": {"P75–H76–Cl74": 164, "Ga5–Cl74–H76": 83}, "stiff_vibrations_per_cm": [2362, 2394, 2398, 2674], "bonded_neighbours_Å": {"Ga5": "P3 2.29, P17 2.31, P2 2.37, Cl74 2.79", "Cl74": "H76 1.30, Ga5 2.79", "P75": "H77 1.42, H78 1.42, Ga11 2.39", "H76": "Cl74 1.30"}, "bader_charges_e": {"Ga5": 0.88, "Cl74": -0.34, "P75": 0.56, "H76": 0.35}, "gap_eV": {"r²SCAN+rVV10": 1.87, "HSE06-D3(BJ)": 2.35}, "dipole_e_Å": -0.09, "other_bonds_since_the_reactants": "Ga11–P75 formed"}, {"state": "the path's end", "is": "a minimum", "energy_eV": 0.55, "lengths_Å": {"H76–Cl74": 1.29, "P75–H76": 4.21, "P75–Ga5": 4.55, "Ga5–Cl74": 2.67}, "stiff_vibrations_per_cm": [2364, 2376, 2388, 2850], "bonded_neighbours_Å": {"Ga5": "P3 2.29, P17 2.30, P2 2.37, Cl74 2.67", "Cl74": "H76 1.29, Ga5 2.67", "P75": "H77 1.42, H78 1.42, Ga11 2.36", "H76": "Cl74 1.29"}, "bader_charges_e": {"Ga5": 0.89, "Cl74": -0.3, "P75": 0.57, "H76": 0.35}, "gap_eV": {"r²SCAN+rVV10": 1.85, "HSE06-D3(BJ)": 2.33}, "dipole_e_Å": 0.01, "other_bonds_since_the_reactants": "Ga11–P75 formed"}, {"state": "the surface after the step", "is": "a minimum", "lengths_Å": {"P75–Ga5": 4.58}, "stiff_vibrations_per_cm": [2356, 2373, 2393], "bonded_neighbours_Å": {"Ga5": "P3 2.27, P17 2.29, P2 2.35", "P75": "H77 1.42, H78 1.42, Ga11 2.35"}, "bader_charges_e": {"Ga5": 0.82, "P75": 0.59}, "gap_eV": {"r²SCAN+rVV10": 1.76, "HSE06-D3(BJ)": 2.24}, "band_edges_from_the_vacuum_eV": {"r²SCAN+rVV10": {"highest_filled": -5.7, "lowest_empty": -3.94}, "HSE06-D3(BJ)": {"highest_filled": -5.96, "lowest_empty": -3.72}}, "dipole_e_Å": -0.26, "other_bonds_since_the_reactants": "Ga11–P75 formed"}, {"state": "the leaving gas", "is": "a molecule of HCl", "lengths_Å": {"H76–Cl74": 1.28}, "stiff_vibrations_per_cm": [2977], "bonded_neighbours_Å": {"Cl74": "H76 1.28", "H76": "Cl74 1.28"}, "bader_charges_e": {"Cl74": -0.3, "H76": 0.3}, "homo_lumo_gap_eV": {"r²SCAN+rVV10": 7.8, "HSE06-D3(BJ)": 8.31}}]}, "structures": {"about": "Positions in Å of the reacting groups and the atoms that hold them, with the vacuum along +z. The slab is periodic in its plane, so two bonded atoms may be printed a cell apart. The minima and saddles are r²SCAN+rVV10's.", "the path's start": "P2 3.84 1.37 14.83; P3 7.69 1.09 15.16; Ga5 5.92 2.61 14.98; Ga11 5.79 -3.01 14.77; P17 5.77 4.00 13.09; Cl74 5.72 3.70 16.86; P75 6.06 -1.73 16.91; H76 7.38 -1.45 17.27; H77 5.67 -2.56 17.98; H78 5.43 -0.53 17.29", "the saddle": "P2 3.80 1.36 14.79; P3 7.73 1.09 15.14; Ga5 5.92 2.40 14.66; Ga11 5.77 -2.84 15.05; P17 5.77 4.05 13.06; Cl74 5.63 2.94 17.39; P75 5.71 -1.32 16.90; H76 5.73 1.65 17.49; H77 7.05 -1.54 17.32; H78 5.16 -2.27 17.80", "the path's end": "P2 3.82 1.37 14.82; P3 7.71 1.12 15.18; Ga5 5.92 2.45 14.65; Ga11 5.77 -2.88 15.05; P17 5.77 4.06 13.02; Cl74 5.71 3.75 16.98; P75 5.60 -1.47 16.94; H76 6.09 2.67 17.58; H77 6.98 -1.48 17.28; H78 5.28 -2.55 17.80"}, "notes_on_the_results": {"doubts": ["At the saddle none of the step's own bonds is clearly forming or breaking: each is either well beyond a bond's length or little changed by the unstable mode, in which H76 moves most. So it's either a very loose saddle or that of another motion on the way, such as a group's turning. Values that rest on it are this path's, and a better path may lie lower.", "In the adsorbed complex, from which the barrier counts, the gas is bonded to Ga4 and not to the reacting site. By the saddle that hold has given way to Ga11–P75, and the value includes that change.", "In its lowest product the fragment is on a neighbouring Ga atom, and the group's own site is bare, so the reaction energy includes any difference between those sites."]}, "run_times": ["relaxations with the learned potential PET-MAD and D3(BJ) (74 atoms): 23 s on 8 vCPUs (Intel Xeon).", "search for the step's paths with the learned potential PET-MAD and D3(BJ), 2 runs (78 atoms): 892 to 1,171 s each on 16 vCPUs (AMD EPYC, Intel Xeon).", "r²SCAN+rVV10 relaxation in VASP, with the learned potential PET-MAD choosing the steps, 11 runs (74 to 78 atoms): 503 to 1,476 s each on 32 vCPUs (AMD EPYC, Intel Xeon).", "r²SCAN+rVV10 single point in VASP, after a rough start in RPBE, 15 runs (74 to 78 atoms): 341 to 1,343 s each on 32 vCPUs (AMD EPYC, Intel Xeon).", "r²SCAN+rVV10 relaxation of a molecule in VASP, with the learned potential PET-MAD choosing the steps, 2 runs (2 to 4 atoms): 110 to 144 s each on 8 vCPUs (AMD EPYC).", "r²SCAN+rVV10 single point of a molecule in VASP, after a rough start in RPBE, 2 runs (2 to 4 atoms): 81 to 100 s each on 8 vCPUs (AMD EPYC, Intel Xeon).", "r²SCAN+rVV10 search for saddles and their ends in VASP, with the learned potential PET-MAD choosing the steps (78 atoms): 23,659 s on 32 vCPUs (AMD EPYC).", "search for the lowest product with the learned potential PET-MAD and D3(BJ), 2 runs (78 atoms): 115 to 189 s each on 16 vCPUs (Intel Xeon).", "rev-vdW-DF2 single point in VASP, after a rough start in RPBE, 7 runs (74 to 78 atoms): 212 to 409 s each on 32 vCPUs (AMD EPYC, Intel Xeon).", "RPBE single point in VASP, after a rough start in RPBE, 7 runs (74 to 78 atoms): 174 to 260 s each on 32 vCPUs (AMD EPYC, Intel Xeon).", "HSE06-D3(BJ) single point in VASP, after a rough start in RPBE, 7 runs (74 to 78 atoms): 1,373 to 3,388 s each on 32 vCPUs (AMD EPYC).", "rev-vdW-DF2 single point of a molecule in VASP, after a rough start in RPBE, 2 runs (2 to 4 atoms): 37 to 47 s each on 8 vCPUs (AMD EPYC, Intel Xeon).", "RPBE single point of a molecule in VASP, after a rough start in RPBE, 2 runs (2 to 4 atoms): 17 to 18 s each on 8 vCPUs (AMD EPYC, Intel Xeon).", "HSE06-D3(BJ) single point of a molecule in VASP, after a rough start in RPBE, 2 runs (2 to 4 atoms): 24 to 37 s each on 8 vCPUs (AMD EPYC, Intel Xeon).", "r²SCAN+rVV10 force constants by finite differences in VASP, 5 runs (74 to 78 atoms): 6,657 to 10,478 s each on 32 vCPUs (AMD EPYC, Intel Xeon).", "r²SCAN+rVV10 force constants by finite differences in VASP, 2 runs (2 to 4 atoms): 296 to 666 s each on 8 vCPUs (AMD EPYC, Intel Xeon)."]}